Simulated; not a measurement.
{"formula": "CsGdZnS3", "space_group": "Cmcm", "property": "Mössbauer parameters", "of": {"nucleus": "155Gd"}, "method": {"name": "r²SCAN+rVV10", "program": "dft", "known_error": "In our tests its isomer shifts missed 17 measured ones by 0.02 mm/s on average, of a range of 0.7."}, "notes": ["The parameters are for atoms at rest. Velocities are for the γ ray of 86.5 keV. The coupling is eQVzz, for the ground level's tabulated quadrupole moment Q of +1270 mb (Stone, IAEA, INDC(NDS)-0833, 2021).", "The isomer shift is against a source in SmPd₃, from the density at the nucleus by a straight line that is fitted to the measured shifts of 17 sites. Thirteen of those sites are in closely related silicides, and none is in an oxide. In our tests on three metals, Vzz was 0.4 to 1.6 times the measured one.", "Spin–orbit coupling is left out, which can move the gradients at and beside Gd. In our tests it moved some heavy elements' by next to nothing, and Bi's in Bi₂Se₃ by over half.", "The gradients are those of the magnetic state, whose order, uneven filling of the orbitals or slight distortion can give a site a gradient or an asymmetry that the structure's symmetry forbids.", "The remaining notes are on the crystal's structure and ground state.", "The gap in r²SCAN+rVV10 is typically 20 to 30% too narrow, by our tests.", "r²SCAN+rVV10 can choose the wrong magnetic order, or give one to a crystal that really has none."], "values": {"sites": {"Gd": {"isomer_shift_mm_per_s": 0.5, "quadrupole_coupling_mm_per_s": 3.05, "Vzz_1e21_V_per_m2": 6.93, "asymmetry": 0.44, "Vzz_axis": "at 18° to its shortest bond (to S)"}}}, "structure": {"cell": {"a": 4.021, "b": 15.247, "c": 10.623}, "sites": [["Cs", "4c", 0, 0.2613, 0.25], ["Gd", "4a", 0, 0, 0], ["Zn", "4c", 0, 0.5412, 0.25], ["S", "4c", 0, 0.9499, 0.25], ["S", "8f", 0, 0.3832, 0.5626]], "relaxed_in": "r²SCAN+rVV10", "starting_structure": "a calculated one, made by putting other elements into a structure from the Materials Project or the Crystallography Open Database and relaxing it with the learned potential PET-OMat"}, "ground_state": {"method": "r²SCAN+rVV10", "program": "dft", "energy_above_hull_meV_per_atom": 0, "magnetic_order": "antiferromagnetic"}, "notes_on_the_results": {"notes": ["No hyperfine field is given, since in our tests at Eu and Gd its contact part was 3 to 8 times the whole measured field."]}, "run_times": {"this_property": ["r²SCAN+rVV10 single point with electric field gradients (24 atoms, 72 k-points, spin-polarised): 93 s on 16 vCPUs (Intel Xeon)."]}}